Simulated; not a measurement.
{"material": "amorphous SiO₂/largely crystalline HfO₂ with an oxide layer of 50% Ca and 50% U", "family": "dipole layers between amorphous silica and largely crystalline hafnia", "design": {"dopant": "U", "codopant": "Ca", "share": 50}, "added_cations_1e14_per_cm2": {"Ca": 3.63, "U": 3.63}, "method": "Learned potentials made this structure. NEP89 quenched the two films, and PET-MAD relaxed them, and then, with every mass set to 25 u, melted the middle of the stack at 5000 K, held it at 3200 K for 4.5 ps, cooled it to 1400 K in 9 ps and then to 100 K, and relaxed it. r²SCAN at 500 eV (PAW, Γ point, dipole correction) then relaxed it for up to 12 steps, towards 0.12 eV/Å. Atoms tagged 0 stayed where the potentials put them, and those tagged 2 moved as one body. The undoped stacks' and crystalline oxides' values were calculated beforehand in the DFT code, with the same PAW files. A threshold shift is the vacuum step of a blank, which is the same stack with a layer of HfO₂, less this stack's.", "check_against_measurements": "This method missed its check: for six elements, differences between mean shifts were 0.32 V off, where 0.25 was allowed and predicting no change gives 0.44. That supports a large change's direction, and not its size. The other quantities are unchecked. No measured shift was compared for Ca. No measured shift was compared for U.", "limits": "There is no silicon channel, gate metal or fixed charge, and the layer was put at the interface by hand. The potentials have no explicit long-range electrostatics. PET-MAD's energies favour large dipoles more than r²SCAN's do, so it probably exaggerates differences between layers. The slab's free faces can set its gap. The melt's height is fixed by an assumed volume for each oxide, which the added thickness mostly repeats.", "note": "This is one small glass. Its step scatters from glass to glass by 0.6 to 1.2 V, depending on the layer, so only the mean of many is a prediction. A state's shares are as the DFT code divides it among the atoms, and another division would give other shares.", "zero_of_the_shifts": "The blank only adds HfO₂ to HfO₂, which should shift nothing, yet its vacuum step lies 0.26 ± 0.05 V from that of the stack with no layer, for an unknown cause. So the zero of these shifts is unsure by about that much, and those from the blank were mostly more negative than the measured ones.", "threshold_shift_of_all_cells_V": {"mean": -0.321, "standard_error": 0.074, "cells": 124, "mean_from_the_stack_with_no_layer": -0.041}, "r2SCAN": {"vacuum_step_hafnia_less_silica_eV": -0.88, "slab_gap_eV": 1.782, "highest_filled_state_shares": {"O": 0.95, "Si": 0.0, "Hf": 0.05, "Ca": 0.0, "U": 0.0}, "lowest_empty_state_shares": {"O": 0.11, "Si": 0.0, "Hf": 0.0, "Ca": 0.0, "U": 0.89}, "threshold_shift_V": -0.118, "largest_force_left_eV_per_angstrom": 0.2, "dopants": {"Ca": {"effective_coordination_number": 5.55, "oxygen_bond_angstrom": 2.367, "share_of_its_oxygens_on_Si": 0.32, "share_of_its_oxygens_on_Hf": 0.64}, "U": {"effective_coordination_number": 5.36, "oxygen_bond_angstrom": 2.058, "share_of_its_oxygens_on_Si": 0.29, "share_of_its_oxygens_on_Hf": 0.52}}, "Si_O_Si_bridges": 43, "oxygens_on_one_Si": 10, "O_O_bonds": 0}, "structure_from_the_learned_potentials": {"cell_angstrom": [10.5, 10.5, 30.0], "elements": "O O Si Si Si Si O Si O O O Si O O O O O O O O Si Si Si Si O O O O O O O Si O O O O O O Si O Si O O O Si Si Si Si O O Si Si Si O O O Si O O O O O O Si Si Si O O O O O O Hf O O O Hf O Hf O O Hf Hf O Hf O O O O Hf O Hf Hf O O O O O O O O O O O O O O O O Hf O O Hf Hf O Hf O O O O Hf Hf Hf O Hf Hf Hf Hf O O O O O O Hf O O O O Hf Hf O O Hf O O Ca O Ca O U U O U O U O O O Ca O O O Ca O O O O", "tags": "010000111110011101010010010000100010011011011011111011111011000100110000112111222221222122211122112221212111111212222112121212211211222112112121111111111111111111111111", "positions_angstrom": [[1.488, 1.186, 7.174], [3.632, 1.087, 10.535], [5.208, 3.607, 6.518], [2.001, 6.512, 8.739], [0.108, 1.765, 7.869], [2.524, 10.424, 6.948], [8.249, 3.419, 11.965], [6.866, 0.619, 12.172], [3.346, 3.193, 11.936], [5.636, 7.291, 11.597], [3.12, 0.874, 13.34], [10.142, 4.735, 8.169], [2.964, 9.984, 8.467], [1.516, 9.515, 10.658], [4.91, 9.336, 9.996], [9.667, 10.246, 10.673], [0.076, 7.246, 5.375], [8.877, 8.245, 13.59], [6.92, 10.474, 6.387], [4.302, 9.58, 15.534], [5.449, 0.636, 6.721], [6.545, 5.991, 6.66], [4.114, 4.629, 11.829], [3.738, 6.014, 6.383], [5.057, 3.62, 8.135], [6.641, 3.8, 10.124], [7.717, 6.801, 5.904], [5.443, 2.107, 6.042], [2.614, 6.814, 5.551], [1.752, 9.341, 6.017], [2.258, 7.112, 10.204], [5.653, 4.68, 9.198], [9.348, 0.839, 7.36], [1.266, 7.563, 7.743], [1.236, 6.094, 14.728], [9.539, 5.99, 7.348], [3.376, 6.123, 7.968], [5.832, 9.903, 12.418], [9.325, 4.537, 11.239], [9.103, 8.836, 6.49], [5.05, 8.8, 11.499], [0.449, 1.496, 9.407], [10.342, 3.314, 7.388], [6.06, 2.026, 12.218], [6.641, 3.435, 11.7], [9.23, 7.217, 6.304], [2.933, 1.628, 11.937], [4.864, 8.08, 15.259], [4.424, 5.046, 10.262], [9.328, 4.464, 9.595], [0.633, 0.354, 10.554], [4.172, 0.146, 9.346], [2.165, 8.225, 11.379], [8.642, 5.913, 11.81], [0.088, 4.187, 12.127], [1.517, 7.601, 12.73], [2.404, 6.606, 13.737], [7.96, 9.428, 8.584], [1.28, 1.357, 11.689], [7.307, 0.506, 10.61], [6.523, 4.466, 6.092], [3.907, 4.44, 5.956], [3.986, 0.092, 6.201], [8.195, 9.713, 10.181], [1.427, 7.761, 6.126], [8.323, 10.082, 7.158], [9.294, 3.221, 17.769], [3.208, 5.619, 12.709], [5.176, 6.732, 6.193], [1.083, 5.178, 8.779], [6.45, 5.825, 8.311], [5.37, 0.556, 8.34], [7.56, 1.441, 20.47], [2.054, 1.057, 16.334], [7.588, 4.304, 22.803], [2.301, 5.695, 20.901], [5.658, 4.516, 19.074], [7.724, 0.249, 18.886], [7.589, 8.085, 24.182], [0.593, 6.839, 22.6], [4.088, 4.31, 22.812], [5.839, 5.421, 23.086], [4.086, 8.088, 24.188], [0.459, 5.83, 18.998], [5.839, 0.177, 23.094], [0.588, 4.309, 22.812], [9.338, 1.539, 24.574], [5.844, 0.459, 21.049], [2.337, 1.544, 24.582], [4.088, 2.84, 24.206], [5.838, 1.541, 24.572], [0.692, 7.191, 20.478], [7.583, 7.018, 20.359], [2.345, 0.83, 20.825], [2.338, 9.236, 24.619], [2.338, 3.989, 24.625], [6.181, 4.818, 17.174], [0.458, 8.391, 18.694], [9.335, 3.985, 24.624], [0.591, 9.563, 22.802], [4.081, 1.591, 22.619], [4.126, 5.887, 18.967], [2.337, 6.794, 24.565], [2.488, 8.232, 20.296], [7.587, 1.587, 22.617], [5.821, 8.086, 20.113], [7.961, 7.981, 18.451], [5.867, 5.6, 20.922], [0.939, 3.433, 19.785], [9.506, 4.404, 19.393], [0.348, 10.333, 14.227], [4.076, 6.839, 22.602], [9.306, 9.525, 19.14], [0.59, 8.086, 24.187], [5.84, 9.232, 24.614], [2.338, 0.182, 23.1], [7.588, 9.559, 22.796], [5.709, 7.546, 16.556], [9.384, 0.29, 20.944], [4.086, 9.564, 22.802], [7.404, 6.287, 16.777], [0.588, 2.84, 24.206], [4.259, 1.5, 20.231], [9.339, 6.789, 24.554], [0.48, 1.667, 20.524], [9.338, 5.42, 23.086], [2.338, 5.426, 23.091], [4.131, 7.118, 20.542], [7.415, 9.766, 15.741], [5.841, 3.986, 24.625], [9.339, 5.686, 21.012], [1.6, 3.662, 17.279], [5.836, 6.792, 24.552], [0.59, 1.591, 22.619], [7.588, 2.838, 24.202], [6.19, 2.721, 19.81], [4.266, 0.267, 18.774], [9.337, 9.23, 24.612], [9.091, 2.82, 20.549], [2.345, 4.744, 18.92], [9.34, 0.176, 23.095], [7.685, 5.441, 19.016], [7.586, 6.833, 22.598], [2.485, 10.282, 14.971], [10.322, 2.967, 14.986], [3.544, 8.726, 12.054], [2.247, 9.862, 18.454], [9.701, 8.299, 16.221], [6.055, 9.448, 18.02], [9.54, 0.741, 16.487], [0.312, 2.241, 16.854], [9.033, 9.928, 14.898], [9.309, 8.204, 20.673], [7.354, 7.201, 12.83], [3.57, 7.259, 14.668], [0.666, 7.126, 16.766], [1.799, 8.81, 16.285], [0.334, 0.663, 18.784], [8.132, 0.664, 13.185], [9.794, 5.068, 14.343], [5.984, 8.024, 14.074], [7.642, 6.062, 14.696], [3.803, 3.349, 19.339], [10.034, 2.113, 12.979], [9.492, 5.803, 16.663], [5.662, 4.517, 12.447], [7.852, 8.438, 11.071], [2.252, 6.247, 17.34]]}, "structure_after_r2SCAN": {"cell_angstrom": [10.5, 10.5, 30.0], "elements": "O O Si Si Si Si O Si O O O Si O O O O O O O O Si Si Si Si O O O O O O O Si O O O O O O Si O Si O O O Si Si Si Si O O Si Si Si O O O Si O O O O O O Si Si Si O O O O O O Hf O O O Hf O Hf O O Hf Hf O Hf O O O O Hf O Hf Hf O O O O O O O O O O O O O O O O Hf O O Hf Hf O Hf O O O O Hf Hf Hf O Hf Hf Hf Hf O O O O O O Hf O O O O Hf Hf O O Hf O O Ca O Ca O U U O U O U O O O Ca O O O Ca O O O O", "tags": "010000111110011101010010010000100010011011011011111011111011000100110000112111222221222122211122112221212111111212222112121212211211222112112121111111111111111111111111", "positions_angstrom": [[1.488, 1.186, 7.174], [3.639, 1.13, 10.488], [5.208, 3.607, 6.518], [2.001, 6.512, 8.739], [0.108, 1.765, 7.869], [2.524, 10.424, 6.948], [8.224, 3.523, 11.993], [6.8, 0.676, 12.153], [3.319, 3.268, 11.828], [5.63, 7.375, 11.62], [3.201, 0.991, 13.256], [10.142, 4.735, 8.169], [2.964, 9.984, 8.467], [1.401, 9.506, 10.586], [4.893, 9.334, 9.987], [9.598, 10.413, 10.671], [0.076, 7.246, 5.375], [8.923, 8.202, 13.771], [6.92, 10.474, 6.387], [4.271, 9.647, 15.429], [5.449, 0.636, 6.721], [6.545, 5.991, 6.66], [4.095, 4.692, 11.77], [3.738, 6.014, 6.383], [5.057, 3.62, 8.135], [6.632, 3.814, 10.138], [7.717, 6.801, 5.904], [5.443, 2.107, 6.042], [2.614, 6.814, 5.551], [1.752, 9.341, 6.017], [2.269, 7.133, 10.188], [5.653, 4.68, 9.198], [9.348, 0.839, 7.36], [1.266, 7.563, 7.743], [1.284, 6.143, 14.668], [9.539, 5.99, 7.348], [3.376, 6.123, 7.968], [5.726, 10.002, 12.399], [9.314, 4.578, 11.184], [9.103, 8.836, 6.49], [4.99, 8.859, 11.508], [0.47, 1.546, 9.401], [10.342, 3.314, 7.388], [6.037, 2.099, 12.234], [6.618, 3.502, 11.724], [9.23, 7.217, 6.304], [2.94, 1.707, 11.859], [4.846, 8.164, 15.14], [4.433, 5.114, 10.221], [9.271, 4.477, 9.552], [0.608, 0.399, 10.535], [4.172, 0.146, 9.346], [2.107, 8.263, 11.326], [8.736, 5.981, 11.789], [0.112, 4.174, 11.985], [1.46, 7.633, 12.67], [2.409, 6.665, 13.646], [7.96, 9.428, 8.584], [1.302, 1.368, 11.66], [7.21, 0.544, 10.58], [6.523, 4.466, 6.092], [3.907, 4.44, 5.956], [3.986, 0.092, 6.201], [8.163, 9.795, 10.172], [1.427, 7.761, 6.126], [8.323, 10.082, 7.158], [9.465, 3.666, 17.272], [3.153, 5.675, 12.601], [5.176, 6.732, 6.193], [1.083, 5.178, 8.779], [6.45, 5.825, 8.311], [5.37, 0.556, 8.34], [7.637, 1.402, 20.163], [2.098, 1.13, 16.205], [7.668, 4.336, 22.485], [2.327, 5.697, 20.562], [5.709, 4.513, 18.824], [7.793, 0.247, 18.558], [7.669, 8.117, 23.864], [0.673, 6.87, 22.282], [4.168, 4.342, 22.494], [5.919, 5.453, 22.768], [4.166, 8.12, 23.869], [0.501, 5.881, 18.624], [5.919, 0.209, 22.776], [0.668, 4.341, 22.494], [9.418, 1.571, 24.256], [5.917, 0.463, 20.731], [2.417, 1.576, 24.264], [4.168, 2.872, 23.888], [5.918, 1.573, 24.254], [0.76, 7.214, 20.199], [7.621, 7.072, 20.068], [2.394, 0.873, 20.457], [2.418, 9.268, 24.3], [2.418, 4.021, 24.307], [6.197, 4.836, 16.931], [0.681, 8.422, 18.504], [9.415, 4.016, 24.306], [0.671, 9.595, 22.484], [4.161, 1.623, 22.301], [4.218, 5.91, 18.69], [2.417, 6.826, 24.247], [2.579, 8.268, 20.122], [7.667, 1.618, 22.299], [5.878, 8.15, 19.887], [7.855, 7.93, 18.104], [5.948, 5.627, 20.622], [0.955, 3.392, 19.25], [9.55, 4.453, 19.119], [0.361, 10.481, 14.108], [4.156, 6.871, 22.283], [9.361, 9.497, 18.6], [0.67, 8.118, 23.869], [5.92, 9.264, 24.296], [2.418, 0.214, 22.782], [7.668, 9.591, 22.478], [5.639, 7.583, 16.431], [9.463, 0.318, 20.634], [4.167, 9.595, 22.484], [7.338, 6.385, 16.638], [0.668, 2.871, 23.888], [4.344, 1.568, 19.968], [9.42, 6.821, 24.236], [0.506, 1.663, 20.177], [9.418, 5.452, 22.768], [2.418, 5.458, 22.773], [4.206, 7.155, 20.251], [7.39, 9.885, 15.673], [5.921, 4.018, 24.306], [9.464, 5.732, 20.698], [1.827, 3.852, 16.857], [5.916, 6.824, 24.234], [0.67, 1.623, 22.301], [7.668, 2.869, 23.884], [6.261, 2.716, 19.526], [4.337, 0.373, 18.491], [9.417, 9.262, 24.294], [9.146, 2.822, 20.163], [2.434, 4.81, 18.583], [9.42, 0.208, 22.777], [7.747, 5.47, 18.73], [7.667, 6.865, 22.28], [2.478, 10.401, 14.799], [10.606, 3.175, 14.732], [3.461, 8.821, 12.016], [2.331, 9.984, 18.297], [9.746, 8.956, 16.578], [6.045, 9.544, 17.775], [9.413, 1.212, 16.11], [0.438, 2.469, 16.601], [9.04, 10.056, 14.88], [9.344, 8.221, 20.22], [7.383, 7.271, 12.808], [3.628, 7.311, 14.488], [0.716, 7.232, 16.624], [1.774, 8.82, 15.921], [0.322, 0.68, 18.424], [8.089, 0.685, 13.132], [9.849, 5.213, 14.094], [6.042, 8.162, 14.027], [7.536, 6.051, 14.478], [3.86, 3.4, 19.077], [10.018, 2.139, 12.901], [9.457, 6.263, 16.261], [5.621, 4.586, 12.43], [7.901, 8.541, 11.133], [2.391, 6.482, 17.163]]}, "run_times": ["melt and quench of 2 cells with the learned potential PET-MAD, 64 runs (168 atoms): 3,967 to 7,503 s each on 4 vCPUs (AMD EPYC).", "r²SCAN relaxation, 128 runs (168 atoms): 435 to 2,648 s each on 16 vCPUs (AMD EPYC, Intel Xeon).", "HSE06 single point, 4 runs (168 atoms): 721 to 2,052 s each on 16 vCPUs (AMD EPYC, Intel Xeon)."]}